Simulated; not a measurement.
{"material": "amorphous SiO₂/largely crystalline HfO₂ with an oxide layer of 50% Al and 50% Ba", "family": "dipole layers between amorphous silica and largely crystalline hafnia", "design": {"dopant": "Ba", "codopant": "Al", "share": 50}, "added_cations_1e14_per_cm2": {"Al": 3.63, "Ba": 3.63}, "method": "Learned potentials made this structure. NEP89 quenched the two films, and PET-MAD relaxed them, and then, with every mass set to 25 u, melted the middle of the stack at 5000 K, held it at 3200 K for 4.5 ps, cooled it to 1400 K in 9 ps and then to 100 K, and relaxed it. r²SCAN at 500 eV (PAW, Γ point, dipole correction) then relaxed it for up to 12 steps, towards 0.12 eV/Å. Atoms tagged 0 stayed where the potentials put them, and those tagged 2 moved as one body. The undoped stacks' and crystalline oxides' values were calculated beforehand in the DFT code, with the same PAW files. A threshold shift is the vacuum step of a blank, which is the same stack with a layer of HfO₂, less this stack's.", "check_against_measurements": "This method missed its check: for six elements, differences between mean shifts were 0.32 V off, where 0.25 was allowed and predicting no change gives 0.44. That supports a large change's direction, and not its size. The other quantities are unchecked. Measured with Al alone, in other stacks: +40 mV for each 10¹⁴/cm² (Suarez-Segovia et al., IEEE Electron Device Letters), and +0.12 V for 0.56 nm of its oxide (Zheng et al., IEEE Transactions on Electron Devices, 2022). No measured shift was compared for Ba.", "limits": "There is no silicon channel, gate metal or fixed charge, and the layer was put at the interface by hand. The potentials have no explicit long-range electrostatics. PET-MAD's energies favour large dipoles more than r²SCAN's do, so it probably exaggerates differences between layers. The slab's free faces can set its gap. The melt's height is fixed by an assumed volume for each oxide, which the added thickness mostly repeats.", "note": "This is one small glass. Its step scatters from glass to glass by 0.6 to 1.2 V, depending on the layer, so only the mean of many is a prediction. A state's shares are as the DFT code divides it among the atoms, and another division would give other shares.", "zero_of_the_shifts": "The blank only adds HfO₂ to HfO₂, which should shift nothing, yet its vacuum step lies 0.26 ± 0.05 V from that of the stack with no layer, for an unknown cause. So the zero of these shifts is unsure by about that much, and those from the blank were mostly more negative than the measured ones.", "threshold_shift_of_all_cells_V": {"mean": -0.695, "standard_error": 0.081, "cells": 128, "mean_from_the_stack_with_no_layer": -0.43}, "r2SCAN": {"vacuum_step_hafnia_less_silica_eV": -0.207, "slab_gap_eV": 3.802, "highest_filled_state_shares": {"O": 0.94, "Si": 0.0, "Hf": 0.01, "Al": 0.02, "Ba": 0.03}, "lowest_empty_state_shares": {"O": 0.71, "Si": 0.23, "Hf": 0.02, "Al": 0.01, "Ba": 0.04}, "threshold_shift_V": -0.56, "largest_force_left_eV_per_angstrom": 0.108, "dopants": {"Al": {"effective_coordination_number": 3.95, "oxygen_bond_angstrom": 1.778, "share_of_its_oxygens_on_Si": 0.29, "share_of_its_oxygens_on_Hf": 0.64}, "Ba": {"effective_coordination_number": 4.53, "oxygen_bond_angstrom": 2.662, "share_of_its_oxygens_on_Si": 0.44, "share_of_its_oxygens_on_Hf": 0.5}}, "Si_O_Si_bridges": 42, "oxygens_on_one_Si": 11, "O_O_bonds": 0}, "structure_from_the_learned_potentials": {"cell_angstrom": [10.5, 10.5, 29.0], "elements": "O Si Si O O Si Si O O Si O O O O O O Si Si O O O O O Si O O O O O Si O O Si Si Si O O O O O Si O Si O O Si O Si O O O O O O Si Si Si O Si O Si O O O O O Si Si Si O O O O O Hf O O O O O Hf O Hf O Hf O O O O Hf O O O O O Hf O Hf Hf O Hf O O Hf Hf O O O O Hf O O Hf O O Hf Hf O Hf Hf O Hf Hf O O O Hf O O O O Hf O Hf O O Hf Hf O O O O O O Al O O O Al Ba O O Al O Ba Ba O Ba O Al O O", "tags": "100010010110110111110011000011111010011100101100100110011100101100100111222212212121221211222221122221211212112212211212111111212112211222111111111111111111111111", "positions_angstrom": [[1.972, 6.3, 10.338], [0.858, 0.258, 6.545], [0.683, 7.931, 6.197], [0.767, 7.976, 7.827], [5.436, 3.075, 11.531], [5.648, 7.048, 6.452], [1.409, 3.101, 6.61], [2.601, 6.469, 14.941], [6.904, 7.275, 5.399], [1.341, 1.548, 12.289], [10.304, 9.024, 12.046], [8.52, 2.298, 8.072], [1.786, 2.448, 13.474], [5.012, 2.074, 13.988], [2.857, 6.079, 7.917], [1.878, 0.002, 12.514], [0.852, 5.51, 11.201], [5.781, 1.961, 12.627], [8.164, 8.037, 10.866], [1.783, 8.988, 10.271], [10.346, 3.455, 6.352], [1.143, 9.414, 5.663], [8.977, 4.46, 14.315], [9.196, 9.24, 10.888], [4.306, 6.373, 5.796], [8.108, 4.556, 6.851], [7.948, 8.412, 7.484], [8.141, 2.042, 5.599], [8.156, 0.067, 11.178], [7.618, 2.601, 9.359], [0.358, 3.207, 18.289], [9.923, 6.263, 11.212], [2.587, 6.463, 13.327], [8.178, 8.204, 5.863], [6.491, 0.16, 10.531], [1.36, 10.481, 8.068], [1.685, 6.778, 5.669], [1.791, 1.856, 10.727], [6.308, 9.432, 9.513], [1.325, 5.527, 12.774], [8.206, 0.493, 6.153], [6.148, 6.028, 7.6], [8.671, 1.639, 11.893], [6.993, 0.261, 7.248], [10.154, 1.383, 12.354], [1.47, 9.09, 11.868], [1.627, 2.932, 8.197], [8.802, 3.104, 6.676], [9.898, 9.522, 9.489], [5.395, 8.51, 7.181], [6.852, 3.969, 9.102], [8.582, 2.654, 10.661], [4.678, 6.049, 10.087], [9.749, 0.4, 6.667], [2.838, 5.842, 6.323], [1.804, 3.175, 9.783], [8.426, 6.438, 10.606], [7.307, 5.708, 11.415], [6.639, 9.308, 7.916], [1.596, 1.596, 5.977], [7.421, 4.507, 14.756], [2.412, 4.269, 6.037], [5.607, 0.448, 11.828], [6.536, 1.449, 9.6], [9.667, 7.594, 5.674], [8.064, 9.692, 5.158], [3.258, 5.684, 9.484], [0.899, 9.18, 8.918], [7.376, 5.182, 8.168], [8.43, 6.055, 9.034], [7.466, 1.826, 12.932], [3.15, 4.064, 9.808], [4.612, 6.502, 22.03], [4.282, 8.251, 23.841], [3.134, 10.002, 23.416], [7.091, 4.752, 23.795], [5.967, 4.734, 20.228], [9.535, 8.254, 23.839], [7.134, 10.005, 21.836], [10.205, 1.336, 16.32], [0.47, 1.252, 22.309], [3.973, 5.983, 12.75], [5.727, 4.751, 22.317], [0.839, 10.007, 18.191], [3.137, 3.001, 23.413], [1.839, 4.757, 23.792], [5.723, 6.39, 18.409], [7.14, 6.496, 21.834], [4.806, 1.477, 16.458], [7.413, 9.981, 19.665], [4.61, 3.002, 22.022], [4.608, 10.004, 22.031], [9.861, 6.505, 22.026], [1.838, 1.252, 23.782], [9.534, 4.757, 23.842], [2.147, 9.927, 19.716], [3.266, 8.133, 19.843], [8.39, 6.502, 23.419], [5.725, 1.254, 22.32], [9.532, 1.248, 23.837], [8.388, 3.003, 23.424], [5.984, 8.297, 20.117], [1.884, 3.006, 21.829], [2.026, 2.943, 19.72], [4.592, 4.633, 18.495], [7.14, 3.002, 21.837], [6.012, 9.963, 18.182], [9.86, 3.006, 22.033], [0.716, 1.255, 20.124], [10.102, 1.136, 18.262], [9.854, 10.002, 22.02], [7.093, 8.252, 23.787], [5.475, 5.051, 11.807], [1.884, 9.999, 21.828], [1.889, 6.501, 21.829], [7.193, 3.056, 19.775], [7.326, 6.61, 19.618], [4.279, 1.256, 23.841], [4.716, 8.263, 18.414], [3.136, 6.501, 23.417], [8.005, 7.33, 17.729], [4.647, 1.22, 18.411], [1.972, 6.499, 19.63], [4.467, 4.554, 16.259], [0.719, 4.733, 20.279], [3.215, 1.18, 19.946], [0.475, 4.756, 22.314], [7.519, 8.605, 15.207], [1.841, 8.254, 23.786], [8.442, 4.735, 19.318], [0.751, 8.219, 20.067], [8.388, 10.001, 23.418], [7.091, 1.256, 23.796], [9.891, 8.243, 18.133], [5.891, 3.025, 18.299], [4.281, 4.748, 23.836], [0.474, 8.255, 22.311], [5.723, 8.253, 22.317], [8.52, 8.247, 19.983], [6.012, 1.226, 20.17], [3.312, 2.933, 18.188], [8.463, 1.563, 19.414], [0.283, 6.26, 18.321], [7.284, 5.869, 15.61], [3.87, 6.251, 16.15], [6.943, 3.203, 15.622], [3.211, 6.42, 17.838], [6.287, 4.632, 13.584], [5.186, 2.952, 15.573], [0.597, 3.569, 15.348], [0.625, 4.075, 10.49], [3.167, 4.786, 19.91], [6.866, 7.397, 16.264], [3.468, 9.929, 18.037], [1.834, 9.985, 15.781], [7.447, 0.464, 15.823], [2.118, 7.986, 12.836], [9.358, 7.17, 14.305], [5.027, 7.638, 16.34], [10.14, 4.72, 18.903], [0.024, 8.293, 16.285], [8.763, 10.022, 18.09]]}, "structure_after_r2SCAN": {"cell_angstrom": [10.5, 10.5, 29.0], "elements": "O Si Si O O Si Si O O Si O O O O O O Si Si O O O O O Si O O O O O Si O O Si Si Si O O O O O Si O Si O O Si O Si O O O O O O Si Si Si O Si O Si O O O O O Si Si Si O O O O O Hf O O O O O Hf O Hf O Hf O O O O Hf O O O O O Hf O Hf Hf O Hf O O Hf Hf O O O O Hf O O Hf O O Hf Hf O Hf Hf O Hf Hf O O O Hf O O O O Hf O Hf O O Hf Hf O O O O O O Al O O O Al Ba O O Al O Ba Ba O Ba O Al O O", "tags": "100010010110110111110011000011111010011100101100100110011100101100100111222212212121221211222221122221211212112212211212111111212112211222111111111111111111111111", "positions_angstrom": [[1.958, 6.298, 10.302], [0.858, 0.258, 6.545], [0.683, 7.931, 6.197], [0.767, 7.976, 7.827], [5.439, 3.043, 11.461], [5.648, 7.048, 6.452], [1.409, 3.101, 6.61], [2.516, 6.363, 14.877], [6.904, 7.275, 5.399], [1.34, 1.528, 12.274], [10.305, 9.01, 12.025], [8.52, 2.298, 8.072], [1.775, 2.465, 13.428], [4.932, 2.03, 13.901], [2.857, 6.079, 7.917], [1.874, -0.018, 12.505], [0.827, 5.502, 11.139], [5.749, 1.932, 12.575], [8.154, 8.047, 10.842], [1.786, 8.982, 10.26], [10.346, 3.455, 6.352], [1.143, 9.414, 5.663], [8.929, 4.219, 14.22], [9.194, 9.242, 10.875], [4.306, 6.373, 5.796], [8.108, 4.556, 6.851], [7.948, 8.412, 7.484], [8.141, 2.042, 5.599], [8.16, 0.064, 11.162], [7.623, 2.604, 9.365], [0.169, 3.024, 18.167], [9.91, 6.272, 11.163], [2.545, 6.404, 13.274], [8.178, 8.204, 5.863], [6.494, 0.148, 10.519], [1.36, 10.481, 8.068], [1.685, 6.778, 5.669], [1.782, 1.843, 10.711], [6.308, 9.42, 9.504], [1.286, 5.487, 12.706], [8.206, 0.493, 6.153], [6.148, 6.028, 7.6], [8.666, 1.648, 11.895], [6.993, 0.261, 7.248], [10.152, 1.349, 12.323], [1.468, 9.071, 11.858], [1.627, 2.932, 8.197], [8.802, 3.104, 6.676], [9.897, 9.528, 9.477], [5.395, 8.51, 7.181], [6.852, 3.969, 9.102], [8.586, 2.661, 10.663], [4.685, 6.046, 10.06], [9.749, 0.4, 6.667], [2.838, 5.842, 6.323], [1.801, 3.168, 9.78], [8.405, 6.45, 10.584], [7.291, 5.71, 11.391], [6.639, 9.308, 7.916], [1.596, 1.596, 5.977], [7.39, 4.317, 14.708], [2.412, 4.269, 6.037], [5.582, 0.417, 11.793], [6.564, 1.432, 9.588], [9.667, 7.594, 5.674], [8.064, 9.692, 5.158], [3.26, 5.681, 9.481], [0.899, 9.18, 8.918], [7.376, 5.182, 8.168], [8.425, 6.067, 9.014], [7.431, 1.796, 12.898], [3.144, 4.061, 9.82], [4.445, 6.304, 21.899], [4.115, 8.053, 23.71], [2.966, 9.804, 23.284], [6.924, 4.554, 23.664], [5.785, 4.52, 20.104], [9.368, 8.056, 23.707], [6.967, 9.807, 21.704], [10.144, 1.121, 16.191], [0.303, 1.054, 22.177], [3.93, 5.923, 12.693], [5.56, 4.553, 22.185], [0.669, 9.803, 18.075], [2.97, 2.803, 23.281], [1.672, 4.559, 23.66], [5.552, 6.194, 18.324], [6.972, 6.298, 21.702], [4.667, 1.297, 16.337], [7.252, 9.801, 19.536], [4.443, 2.804, 21.891], [4.441, 9.806, 21.899], [9.694, 6.307, 21.894], [1.67, 1.054, 23.65], [9.367, 4.559, 23.71], [1.99, 9.728, 19.591], [3.107, 7.932, 19.705], [8.223, 6.304, 23.287], [5.558, 1.056, 22.189], [9.365, 1.05, 23.705], [8.221, 2.805, 23.292], [5.828, 8.123, 19.982], [1.717, 2.808, 21.698], [1.846, 2.758, 19.592], [4.427, 4.447, 18.414], [6.973, 2.804, 21.706], [5.862, 9.786, 18.045], [9.693, 2.808, 21.902], [0.545, 1.06, 19.982], [9.946, 0.941, 18.136], [9.687, 9.804, 21.889], [6.926, 8.054, 23.656], [5.466, 5.01, 11.786], [1.717, 9.801, 21.697], [1.722, 6.303, 21.697], [7.026, 2.866, 19.645], [7.171, 6.437, 19.506], [4.112, 1.058, 23.71], [4.575, 8.083, 18.296], [2.969, 6.303, 23.285], [7.813, 7.217, 17.634], [4.484, 1.029, 18.29], [1.809, 6.307, 19.51], [4.363, 4.387, 16.156], [0.54, 4.539, 20.145], [3.042, 0.996, 19.806], [0.308, 4.558, 22.183], [7.387, 8.382, 15.008], [1.674, 8.056, 23.654], [8.263, 4.557, 19.194], [0.592, 8.024, 19.934], [8.221, 9.803, 23.286], [6.923, 1.058, 23.665], [9.74, 8.067, 18.02], [5.722, 2.84, 18.165], [4.114, 4.55, 23.704], [0.307, 8.057, 22.179], [5.555, 8.055, 22.185], [8.369, 8.07, 19.877], [5.842, 1.038, 20.034], [3.129, 2.759, 18.055], [8.29, 1.382, 19.265], [0.106, 6.069, 18.2], [7.324, 5.667, 15.589], [3.776, 6.074, 16.067], [6.856, 3.025, 15.546], [3.058, 6.21, 17.719], [6.276, 4.552, 13.528], [5.09, 2.801, 15.528], [0.541, 3.427, 15.365], [0.599, 4.072, 10.429], [2.991, 4.596, 19.805], [6.774, 7.211, 16.128], [3.311, 9.736, 17.91], [1.664, 9.82, 15.683], [7.269, 0.227, 15.728], [2.105, 7.946, 12.805], [9.266, 6.965, 14.181], [4.944, 7.433, 16.233], [9.957, 4.537, 18.78], [-0.136, 8.089, 16.168], [8.606, 9.846, 17.953]]}, "run_times": ["melt and quench of 2 cells with the learned potential PET-MAD, 64 runs (162 atoms): 2,515 to 5,271 s each on 4 vCPUs (AMD EPYC, Intel Xeon).", "r²SCAN relaxation, 128 runs (162 atoms): 84 to 915 s each on 16 vCPUs (AMD EPYC, Intel Xeon).", "HSE06 single point, 4 runs (162 atoms): 379 to 1,149 s each on 16 vCPUs (AMD EPYC, Intel Xeon)."]}